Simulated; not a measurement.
{"formula": "Mo2C", "space_group": "Pnnm", "property": "phonon-limited electrical resistivity", "method": {"name": "Harmonic phonons and their coupling to the electrons by linear response in r²SCAN, without spin–orbit coupling, and then the Boltzmann equation, whose result our own script scales to the converged plasma energy", "program": "dft", "known_error": "In our tests it gave 0.35 to 1.6 times the measured resistivities of 37 compounds, and typically 0.85 times."}, "notes": ["The mesh of phonons stands for a supercell 11 Å wide. The electrons' smearing of 0.4 eV, with which the phonons were calculated, can hide a weak charge-density wave. For the sums over the Fermi surface, the phonons and their coupling were interpolated onto a much denser mesh.", "The resistivity that is given without an axis is the inverse of the conductivity's mean over directions, the mean free path is a mean too, and the plasma energy a root mean square.", "In our tests on 20 superconductors, λ in r²SCAN was typically 1.5 times the value inferred from experiment."], "caution": "Some of these results are doubtful; see the notes after them.", "values": {"resistivity_300K_microohm_cm": 22, "resistivity_by_axis_300K_microohm_cm": {"a": 16, "b": 28, "c": 26}, "resistivity_rise_300K_percent_per_K": 0.4, "resistivity_77K_microohm_cm": 2.7, "resistivity_of_8nm_wire_along_best_of_three_axes_300K_microohm_cm": 22, "current_weighted_mean_free_path_300K_nm": 3.7, "drude_lifetime_300K_fs": 6.0, "electronic_thermal_conductivity_by_wiedemann_franz_300K_W_per_m_K": 33, "plasma_energy_eV": 6.1, "plasma_energy_by_axis_eV": {"a": 7.1, "b": 5.4, "c": 5.6}, "root_mean_square_fermi_speed_1e6_m_per_s": 0.55, "states_of_both_spins_at_fermi_level_per_eV_per_atom": 0.57, "electron_phonon_coupling_lambda": 0.74, "transport_electron_phonon_coupling": 0.79, "phonon_energy_below_which_half_of_the_transport_coupling_lies_meV": 21, "phonon_energy_below_which_half_of_the_resistivity_at_77K_lies_meV": 19}, "measured": ["Measured on Mo2C (Pbcn): electron–phonon coupling constant 0.51 (polycrystal, by McMillan's formula, inverted McMillan formula).", "Measured on Mo2C (hexagonal, P63/mmc): resistivity 57 μΩ cm.", "Measured on Mo2C (phase not stated): resistivity 71 μΩ cm.", "Measured on Mo2C (hexagonal, P63/mmc): resistivity 41 μΩ cm (single crystal, along c, approximate, annealed at 2200 C for 4 h).", "Measured on Mo2C (hexagonal, P63/mmc): resistivity 71 μΩ cm.", "Measured on Mo2C (phase not stated): resistivity 57 μΩ cm."], "structure": {"cell": {"a": 4.694, "b": 5.247, "c": 3.019}, "sites": [["Mo", "4g", 0.2415, 0.345, 0], ["C", "2a", 0, 0, 0]], "relaxed_in": "r²SCAN", "starting_structure": "a calculated one from the Alexandria database"}, "ground_state": {"method": "r²SCAN", "program": "dft", "energy_above_hull_meV_per_atom": 0, "magnetic_order": "none"}, "notes_on_the_results": {"notes": ["In μΩ cm, the resistivity is 1207 times the transport coupling, λ_tr, over the square of the plasma energy in eV, times 0.89 for how fully 300 K excites the phonons, and times 0.96 for the rest: the current favours the states that scatter least, and the bands change within kT of the Fermi level. The rise with temperature and the value at 77 K are by Ziman's formula, which at 77 K lay 10 to 80% above the full Boltzmann equation in our tests.", "The wire is a square one along a, the best of three directions at right angles, whose walls scatter every electron diffusely. Wires in other directions may differ: in our two tests on cubic metals, they gave up to 7% more in NiAl, and about twice as much in ReO₃.", "The mean free path isn't scaled to the converged plasma energy, and its convergence with the mesh for the Fermi surface wasn't checked. With an eighth of the points on the mesh for the Fermi surface, the resistivity comes out within 1%, and the wire's differs by 1%. The full mesh's density of states is within 3% of the converged one. The phonons' own mesh wasn't refined."]}, "run_times": {"this_property": ["r²SCAN single point, 2 runs (6 atoms): 8 s (128 k-points) and 21 s (1,152 k-points) on 4 vCPUs (Intel Xeon).", "r²SCAN relaxation (6 atoms, 504 k-points, 4 steps): 17 s on 4 vCPUs (Intel Xeon).", "r²SCAN DFPT electron–phonon coupling with its ground state, Boltzmann resistivity and Eliashberg equations (6 atoms, 432 k-points, 16-point q-mesh, 8,192-point fine k- and q-mesh): 14 min on 60 vCPUs (Intel Xeon).", "Together these used 14 vCPU-hours."]}}